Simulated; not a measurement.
{"formula": "C8H8Cl4N4Zn", "space_group": "Cmcm", "property": "effective masses", "method": {"name": "r²SCAN+rVV10 without spin–orbit coupling or phonons, as the bare bands' conductivity masses, averaged over each edge's carriers at 300 K", "program": "The DFT code and BoltzTraP2 26.3.1", "known_error": "We have no test on crystals of molecules, whose masses depend strongly on the functional, and whose real carriers often hop as small polarons."}, "notes": ["A carrier's mass is the harmonic mean over directions.", "The distance to the next band is the least at one k-point, among the states within 0.1 eV of the edge.", "Values are capped at 50 mₑ. A heavier mass is only rough, and the interpolation's noise can make it far too light.", "Coordinates of k are in the reciprocal axes of the conventional cell.", "The remaining notes are on the crystal's structure and ground state.", "In a crystal of molecules, the gap in r²SCAN+rVV10 was typically 35 to 45% narrower than by G₀W₀ in our tests."], "structure": {"cell": {"a": 8.635, "b": 9.153, "c": 14.969}, "sites": [["Zn", "4c", 0, 0.2007, 0.25], ["C", "8e", 0.1703, 0, 0], ["C", "8f", 0, 0.2823, 0.6314], ["C", "16h", 0.082, 0.099, 0.5477], ["N", "16h", 0.1257, 0.2155, 0.6007], ["H", "8e", 0.2955, 0, 0], ["H", "8f", 0, 0.3785, 0.6728], ["H", "16h", 0.2365, 0.2404, 0.619], ["Cl", "8f", 0, 0.3358, 0.1211], ["Cl", "8g", 0.2153, 0.0628, 0.25]], "relaxed_in": "r²SCAN+rVV10", "starting_structure": "a measured one from the Crystallography Open Database"}, "values": {"electron_mass_mₑ": 2.9, "electron_masses_by_direction_mₑ": {"along c": 1.1, "along b": 12, "along a": "over 50"}, "electron_density_of_states_mass_mₑ": 8.1, "effective_density_of_conduction_states_at_300_K_per_cm3": 5.8e+20, "conduction_bottom_at": "zone-boundary point k = (0.5, 0.5, 0)", "distance_to_the_next_conduction_band_eV": 0.11, "hole_mass_mₑ": 2.7, "hole_masses_by_direction_mₑ": {"along b": 1.8, "along a": 2.3, "along c": 8.3}, "hole_density_of_states_mass_mₑ": 3.3, "effective_density_of_valence_states_at_300_K_per_cm3": 1.5e+20, "valence_top_at": "Γ", "distance_to_the_next_valence_band_eV": 0.0}, "ground_state": {"method": "r²SCAN+rVV10", "program": "dft", "energy_above_hull_meV_per_atom": 122, "magnetic_order": "none"}, "notes_on_the_results": {"notes": ["Electrons, whose edge lies at the zone-boundary point k = (0.5, 0.5, 0): 1.05 mₑ along c, 11.8 along b and 79 along a, with a harmonic mean of 2.86. Their density-of-states mass, with all bands and valleys, is 8.09 mₑ. At the edge's own wavevector, the next band lies 0.33 eV higher. Among the states within 0.1 eV of the edge, that vertical distance falls to about 0.11 eV."]}, "run_times": {"this_property": ["r²SCAN+rVV10 single point with band energies, 7 runs (50 atoms, 16 k-points): from 12 s (bands at 27 k-points) to 93 s (bands at 320 k-points) on 16 vCPUs (Intel Xeon), summing to 5.9 min.", "BoltzTraP2, band interpolation and Boltzmann transport (50 atoms, 8 bands, 655 irreducible k-points): 8 s on 4 vCPUs (AMD EPYC).", "Together these used 95 vCPU-minutes."]}}